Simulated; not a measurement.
{"series": "Guests put into the same voids of amorphous Pd₇₈Cu₆Si₁₆, in which only the guest changes", "guest": "W", "host": "amorphous Pd₇₈Cu₆Si₁₆", "what": "One extra W atom, put in turn into each cell's roomiest void and the roomiest that lies 4.5 Å or more from that, and the lowest way that was found out of the place in which it comes to rest. That can be the site of a host atom, which it has pushed away. These are single hops, often uphill or with neighbours moving too, and not a path across the film.", "method": "Plane-wave PAW DFT in our DFT code, in neutral cells at the host's own lattice, with a Gaussian smearing of 0.1 eV and no vibrational terms. r²SCAN relaxed the atoms to about 0.025 eV/Å, and ran climbing-image elastic bands to 0.06, at the one k-point (¼, ¼, ¼) and without the program's default test that a top has only one unstable direction. Its energies are single points with a search for lower electronic states, on a shifted 2×2×2 mesh, with a smooth cutoff centred on 510 eV, and are extrapolated to no smearing. PBEsol and RPBE have the same structures, scaled to the host's volume in that functional, with no relaxation or search of their own, so a very low barrier can come out negative. They start from r²SCAN's state, or for a foreign guest from V to Ni afresh, with a moment on it.", "search": "The learned potential PET-MAD-S 1.6 let the guest fall, up to six times, to any lower state that it found within 2 Å or behind a barrier under 0.3 eV. It then pulled it in up to 16 directions until it rested in a well 2 Å or more away, and relaxed up to six of those paths. r²SCAN ran up to four of the lowest. From r²SCAN's start, the learned potential PET-MAD then made bands to up to 32 points around the guest, and r²SCAN ran up to three of the lowest. Where r²SCAN met a lower start, both searches proposed again from there, for up to six rounds in all. r²SCAN's lowest band from the last start that moves the guest 1.8 Å or more is given, with any that ends in a well preferred.", "definitions": "The solution energy is the cell's with the guest, less the host's and that of an atom of the guest's element. Where the host relaxed to a lower state once the guest was taken out, that state is the reference (host_settled_by_eV). The barrier is the path's top over its start, and the top over the element is the sum of those two. Any settling of the glass along the path counts in its top and end. An element's reference is its crystal, relaxed in each functional: body-centred cubic W. A rate is (kT/h) exp(−barrier/kT), with that prefactor assumed, for a guest that is already at the start. It ignores the hop back, and so is no rate of diffusion. Neighbours lie within 0.45 Å of the sum of the two covalent radii. Charges and volumes are Bader's, and are null where the program warned of unstable basins at or beside the guest, and for Be, whose charges proved erratic. Moments are Hirshfeld's, and in a host that is otherwise no magnet a small one on the cell alone may be an artefact. atoms_near lists those within 3.6 Å of the guest, by their x, y and z from it in Å. band is at the one k-point, and gives each image's distance of the guest from its start in Å, and its energy in eV. Of the other bands, an unfinished one was usually stopped as too high, so its top is no saddle, and one to no well ends under 0.05 eV below its top. band's_warnings are the program's own codes. estimated_change_at_a_relaxed_volume_eV comes from the pressures and the bulk modulus, and isn't included in any value.", "lab_check": "This missed its check. In 16 scored cases in Pd–Cu–Si and Fe–Ni–B glasses, the main method's mean barrier was on average 58% from the measured activation energy of diffusion (as tabulated by Faupel et al., Rev. Mod. Phys., 2003), and too low in all, where our mark was 25%. So these single hops' barriers and rates shouldn't be taken for those of long-range diffusion. Changes between guests in one glass were off by a mean of 0.84 eV, or 95% of their measured size, and 29 of the 45 over 0.3 eV had the right sign. No solution energy was checked.", "known_errors": "Sites differ, so in nitrides and carbides a case's mean solution energy has a standard error of about 0.24 eV (34% of its typical size), and its mean barrier one of 0.23 eV (18%). In other hosts those are 0.16 eV (26%) and 0.18 eV (16%). A missed path leaves a barrier too high, and a missed site leaves a solution energy too high and usually its barrier too low. A settling of the glass that no run exposed counts as binding, and leaves a solution energy too low. The later rounds of the search lowered the first round's top by over 0.1 eV in 161 of 791 voids. In 5% of hops the motion across the top is chiefly the host's, so the barrier of the guest's own step may differ. In 15 cases, a search twice as hard from another seed moved 90 solution energies by a mean of 0.24 eV (31% of their mean size): 22 down and 14 up by over 0.1 eV, and at worst by 2.0. It moved 88 barriers by a mean of 0.29 eV (22% of their mean size): 22 down and 24 up by over 0.1 eV, and at worst by 2.5. It moved those 15 cases' mean barriers by a mean of 0.16 eV (12% of their mean size). Going from the one k-point to the mesh moved 1309 barriers of voids and vacancies by a mean of 0.05 eV (5% of their mean size), and a 3×3×3 mesh then moved 16 voids' barriers by a mean of 0.02 eV (1% of their mean size). VASP's r²SCAN, on the same structures, differed from 23 barriers by a mean of 0.005 eV (0.5% of their mean size). The test of a top's order left 13 voids' barriers unchanged, 12 of them in metallic glasses. Three more, in trial cells of nitrides, gave no comparison, as the repeat found a lower start. No larger cell was tried.", "the_host": {"cells": "3 periodic cells with no surface, chosen from four or five for a low energy and no strong Bragg peak, though so small a cell can be partly ordered or demixed. Learned potentials quenched them from the melt (NEP89, under 1 GPa, at about 2 and 30 K/ps). The learned PET-MAD-S 1.6 annealed each briefly and kept whichever of 480 or more local disturbances, swaps of unlike atoms among them, lowered it, and r²SCAN relaxed it to about zero stress. Such a glass can still settle further, and a deposited film can be more porous, less pure or crystalline.", "atoms_in_a_cell": {"Cu": 6, "Pd": 78, "Si": 16}, "in_r²SCAN_without_spin": {"density_g_cm3": 10.33, "one_cell's_rough_bulk_modulus_GPa": 170, "states_at_the_Fermi_level_per_eV_and_atom": 0.42, "mean_Bader_charges_e": {"Cu": 0.23, "Pd": -0.25, "Si": 1.13}}}, "over_the_voids": {"solution_energy_eV": {"count": 6, "mean": {"r²SCAN": 1.26, "PBEsol": 0.88, "RPBE": 1.07}, "r²SCAN's_range": [1.07, 1.48], "r²SCAN's_standard_error": 0.06, "methods'_agreement_beyond_0.05_eV": {"on_each_member's_sign": {"agree": 6, "disagree": 0}, "on_each_pair's_order": {"agree": 11, "disagree": 2, "too_close_to_tell": 2}}}, "barrier_eV": {"count": 6, "mean": {"r²SCAN": 0.9, "PBEsol": 0.97, "RPBE": 0.85}, "r²SCAN's_range": [0.73, 1.24], "r²SCAN's_standard_error": 0.07, "methods'_agreement_beyond_0.05_eV": {"on_each_member's_sign": {"agree": 6, "disagree": 0}, "on_each_pair's_order": {"agree": 9, "disagree": 2, "too_close_to_tell": 4}}}, "top_over_the_element_eV": {"count": 6, "mean": {"r²SCAN": 2.17, "PBEsol": 1.86, "RPBE": 1.92}, "r²SCAN's_range": [1.8, 2.57], "r²SCAN's_standard_error": 0.11, "methods'_agreement_beyond_0.05_eV": {"on_each_member's_sign": {"agree": 6, "disagree": 0}, "on_each_pair's_order": {"agree": 12, "disagree": 0, "too_close_to_tell": 3}}}}, "voids": [{"cell": 1, "solution_energy_eV": {"r²SCAN": 1.2, "PBEsol": 0.82, "RPBE": 0.97}, "barrier_eV": {"r²SCAN": 0.81, "PBEsol": 0.77, "RPBE": 0.74}, "top_over_the_element_eV": {"r²SCAN": 2.02, "PBEsol": 1.59, "RPBE": 1.71}, "end_over_start_eV": {"r²SCAN": 0.7, "PBEsol": 0.68, "RPBE": 0.62}, "log10_of_the_hop's_rate_per_s": {"100 °C": {"r²SCAN": 1.9, "PBEsol": 2.5, "RPBE": 2.9, "spread": 1.0}, "400 °C": {"r²SCAN": 7.1, "PBEsol": 7.4, "RPBE": 7.6, "spread": 0.5}}, "in_r²SCAN": {"start's_distance_from_the_void_Å": 0.4, "at_the_start": {"neighbours": {"Pd": {"count": 9, "shortest_Å": 2.43, "mean_Å": 2.61}, "Si": {"count": 2, "shortest_Å": 2.78, "mean_Å": 2.96}}, "charge_e": 1.24, "volume_Å³": 12.8, "moment_μB": 0.0, "atoms_near": "Pd 2.21 -0.96 0.33; Pd -0.78 2.29 0.63; Pd -0.58 -0.97 2.24; Pd 1.45 1.61 -1.29; Pd -1.33 1.06 -1.88; Pd -2.54 -0.18 0.33; Pd 1.02 -0.84 -2.23; Pd -1.04 -2.07 -1.20; Si 0.44 -2.67 0.63; Si 0.20 1.49 2.76; Pd 2.33 1.74 1.37"}, "host_atoms_displaced_over_1_Å_at_the_start": {}, "rise_in_the_cell's_pressure_on_insertion_GPa": 1.98, "estimated_change_at_a_relaxed_volume_eV": {"solution_energy": -0.1, "barrier": -0.02}, "at_the_top": {"neighbours": {"Pd": {"count": 10, "shortest_Å": 2.39, "mean_Å": 2.7}, "Si": {"count": 1, "shortest_Å": 2.64, "mean_Å": 2.64}}, "charge_e": 1.15, "volume_Å³": 13.4, "moment_μB": 0.0, "atoms_near": "Pd 0.49 -1.27 -1.96; Pd -1.53 1.85 0.30; Pd 0.55 0.80 2.34; Pd -1.82 -0.48 1.79; Pd 0.01 -2.43 0.95; Si 2.21 -1.41 0.29; Pd -1.80 0.40 -2.02; Pd 0.32 2.07 -1.79; Pd 2.58 0.86 0.55; Pd -1.93 -1.91 -0.75; Pd 2.55 0.39 -2.08; Pd 0.88 3.30 0.58"}, "moving_most_across_the_top": "Pd, 2.4 Å from the guest", "at_the_end": {"neighbours": {"Pd": {"count": 9, "shortest_Å": 2.41, "mean_Å": 2.64}, "Si": {"count": 1, "shortest_Å": 2.57, "mean_Å": 2.57}}, "charge_e": 1.1, "volume_Å³": 13.7, "moment_μB": 0.0}, "jump_Å": 2.0, "neighbours_left_behind": 5, "other_atoms_that_moved_over_1_Å": ["Pd 1.2"], "band": [[0.0, 0.0], [0.4, 0.14], [0.6, 0.37], [0.8, 0.53], [1.0, 0.65], [1.3, 0.64], [1.6], [1.7, 0.74], [1.9, 0.77], [2.0, 0.75], [2.0]], "other_bands'_tops_eV": ["0.80", "0.88", "1.25", "0.89 (unfinished)", "1.03 (unfinished)"], "moved_with_spin": false, "rise_in_the_cell's_pressure_from_start_to_top_GPa": 0.15}}, {"cell": 1, "took_the_site_of_a_host_atom": "Si", "solution_energy_eV": {"r²SCAN": 1.33, "PBEsol": 0.83, "RPBE": 1.14}, "barrier_eV": {"r²SCAN": 1.24, "PBEsol": 1.35, "RPBE": 1.11}, "top_over_the_element_eV": {"r²SCAN": 2.57, "PBEsol": 2.18, "RPBE": 2.25}, "end_over_start_eV": {"r²SCAN": 0.46, "PBEsol": 0.64, "RPBE": 0.43}, "log10_of_the_hop's_rate_per_s": {"100 °C": {"r²SCAN": -3.9, "PBEsol": -5.3, "RPBE": -2.1, "spread": 3.2}, "400 °C": {"r²SCAN": 3.8, "PBEsol": 3.1, "RPBE": 4.8, "spread": 1.7}}, "in_r²SCAN": {"start's_distance_from_the_void_Å": 2.8, "at_the_start": {"neighbours": {"Cu": {"count": 1, "shortest_Å": 2.7, "mean_Å": 2.7}, "Pd": {"count": 10, "shortest_Å": 2.49, "mean_Å": 2.69}, "Si": {"count": 1, "shortest_Å": 2.92, "mean_Å": 2.92}}, "charge_e": 1.15, "volume_Å³": 13.6, "moment_μB": 0.0, "atoms_near": "Pd 0.21 2.20 1.13; Pd 1.96 -0.14 -1.61; Pd -0.21 -2.12 -1.44; Pd -2.24 -1.29 0.35; Pd 1.90 -1.71 0.75; Cu -1.92 1.89 -0.21; Pd 0.63 -0.12 2.64; Pd 0.19 1.98 -1.87; Pd 2.51 0.88 0.84; Pd -1.80 0.10 -2.16; Si -0.54 -2.58 1.26; Pd -1.90 0.78 2.21"}, "host_atoms_displaced_over_1_Å_at_the_start": {"Cu": 1, "Pd": 6, "Si": 2}, "rise_in_the_cell's_pressure_on_insertion_GPa": 1.59, "estimated_change_at_a_relaxed_volume_eV": {"solution_energy": -0.07, "barrier": -0.07}, "at_the_top": {"neighbours": {"Cu": {"count": 1, "shortest_Å": 2.48, "mean_Å": 2.48}, "Pd": {"count": 9, "shortest_Å": 2.46, "mean_Å": 2.67}}, "charge_e": 1.18, "volume_Å³": 13.4, "moment_μB": 0.0, "atoms_near": "Pd -0.24 -1.40 -2.01; Cu -1.36 0.81 1.91; Pd 1.84 1.09 -1.27; Pd 0.43 2.36 0.65; Pd -2.40 -0.67 0.07; Pd 1.46 0.22 2.03; Pd 1.44 -2.15 0.54; Pd -1.29 1.95 -1.37; Pd -0.81 -1.78 1.98; Pd 2.35 -1.42 -2.04"}, "moving_most_across_the_top": "Si, 4.2 Å from the guest", "at_the_end": {"neighbours": {"Cu": {"count": 1, "shortest_Å": 2.56, "mean_Å": 2.56}, "Pd": {"count": 10, "shortest_Å": 2.47, "mean_Å": 2.72}}, "charge_e": 1.19, "volume_Å³": 13.7, "moment_μB": 0.0}, "jump_Å": 2.65, "neighbours_left_behind": 6, "other_atoms_that_moved_over_1_Å": ["Si 2.0", "Pd 1.9", "Si 1.7", "Si 1.4", "Pd 1.3", "Pd 1.3", "Pd 1.3", "Si 1.2", "Pd 1.2", "Pd 1.2", "Pd 1.2", "Cu 1.2", "Pd 1.2", "Pd 1.2", "Pd 1.2", "Pd 1.1", "Si 1.1"], "band": [[0.0, 0.0], [0.3, 0.38], [1.0, 0.57], [1.2, 0.75], [1.2, 0.67], [1.4, 0.74], [1.6, 1.01], [2.2, 1.26], [2.8], [2.9, 0.52], [2.6, 0.31]], "other_bands'_tops_eV": ["1.45 (unfinished)", "1.66 (unfinished)", "1.66 (unfinished)", "1.73 (unfinished)", "2.45 (unfinished)"], "moved_with_spin": false, "rise_in_the_cell's_pressure_from_start_to_top_GPa": 0.69}}, {"cell": 2, "solution_energy_eV": {"r²SCAN": 1.07, "PBEsol": 0.68, "RPBE": 0.89}, "barrier_eV": {"r²SCAN": 0.73, "PBEsol": 0.92, "RPBE": 0.78}, "top_over_the_element_eV": {"r²SCAN": 1.8, "PBEsol": 1.6, "RPBE": 1.67}, "end_over_start_eV": {"r²SCAN": 0.4, "PBEsol": 0.52, "RPBE": 0.43}, "log10_of_the_hop's_rate_per_s": {"100 °C": {"r²SCAN": 3.0, "PBEsol": 0.4, "RPBE": 2.3, "spread": 2.6}, "400 °C": {"r²SCAN": 7.6, "PBEsol": 6.2, "RPBE": 7.3, "spread": 1.4}}, "in_r²SCAN": {"start's_distance_from_the_void_Å": 2.6, "at_the_start": {"neighbours": {"Cu": {"count": 1, "shortest_Å": 2.73, "mean_Å": 2.73}, "Pd": {"count": 10, "shortest_Å": 2.42, "mean_Å": 2.71}, "Si": {"count": 1, "shortest_Å": 2.69, "mean_Å": 2.69}}, "charge_e": 1.18, "volume_Å³": 13.3, "moment_μB": 0.0, "atoms_near": "Pd -2.31 0.42 0.56; Pd 1.02 -1.63 1.67; Pd 1.38 0.34 -2.13; Pd -0.12 1.47 2.13; Pd 0.69 2.49 -0.30; Pd -1.23 1.38 -1.90; Si 2.39 -1.18 -0.37; Pd 0.40 -2.54 -0.85; Cu -1.53 -2.13 0.76; Pd 2.41 0.79 1.12; Pd -1.87 -1.28 -1.78; Pd -1.47 -0.79 2.89"}, "host_atoms_displaced_over_1_Å_at_the_start": {"Pd": 1, "Si": 1}, "rise_in_the_cell's_pressure_on_insertion_GPa": 2.03, "estimated_change_at_a_relaxed_volume_eV": {"solution_energy": -0.12, "barrier": -0.04}, "at_the_top": {"neighbours": {"Pd": {"count": 10, "shortest_Å": 2.39, "mean_Å": 2.78}, "Si": {"count": 1, "shortest_Å": 2.64, "mean_Å": 2.64}}, "charge_e": 1.16, "volume_Å³": 14.1, "moment_μB": 0.0, "atoms_near": "Pd -1.91 -1.32 -0.58; Pd 0.28 1.39 1.99; Pd 1.14 2.01 -0.96; Pd -1.01 0.67 -2.32; Si 1.81 -1.55 -1.13; Pd -1.12 -1.17 2.12; Pd 1.27 -2.13 1.05; Pd 2.68 0.36 0.61; Pd -1.32 2.82 0.07; Pd 1.59 -0.05 -2.87; Pd -2.46 1.24 1.84; Pd 0.19 -3.28 -1.38"}, "moving_most_across_the_top": "Si, 2.6 Å from the guest", "at_the_end": {"neighbours": {"Pd": {"count": 8, "shortest_Å": 2.4, "mean_Å": 2.53}, "Si": {"count": 1, "shortest_Å": 2.96, "mean_Å": 2.96}}, "charge_e": 1.28, "volume_Å³": 13.3, "moment_μB": 0.0}, "jump_Å": 2.4, "neighbours_left_behind": 8, "other_atoms_that_moved_over_1_Å": [], "band": [[0.0, 0.0], [0.2, 0.19], [0.4, 0.37], [0.6, 0.49], [0.9], [1.3, 0.44], [1.5, 0.37], [1.5, 0.51], [1.8, 0.57], [2.1, 0.43], [2.4, 0.3]], "other_bands'_tops_eV": ["0.58", "0.74", "0.85", "0.88 (unfinished)", "0.88 (unfinished)"], "moved_with_spin": false, "rise_in_the_cell's_pressure_from_start_to_top_GPa": 0.31}}, {"cell": 2, "took_the_site_of_a_host_atom": "Pd", "solution_energy_eV": {"r²SCAN": 1.48, "PBEsol": 1.2, "RPBE": 1.28}, "barrier_eV": {"r²SCAN": 0.87, "PBEsol": 1.0, "RPBE": 0.81}, "top_over_the_element_eV": {"r²SCAN": 2.35, "PBEsol": 2.2, "RPBE": 2.08}, "end_over_start_eV": {"r²SCAN": -0.06, "PBEsol": -0.03, "RPBE": -0.05}, "log10_of_the_hop's_rate_per_s": {"100 °C": {"r²SCAN": 1.2, "PBEsol": -0.6, "RPBE": 2.0, "spread": 2.6}, "400 °C": {"r²SCAN": 6.7, "PBEsol": 5.7, "RPBE": 7.1, "spread": 1.4}}, "in_r²SCAN": {"start's_distance_from_the_void_Å": 1.5, "at_the_start": {"neighbours": {"Cu": {"count": 1, "shortest_Å": 2.73, "mean_Å": 2.73}, "Pd": {"count": 10, "shortest_Å": 2.51, "mean_Å": 2.79}, "Si": {"count": 2, "shortest_Å": 2.54, "mean_Å": 2.61}}, "charge_e": 0.99, "volume_Å³": 14.0, "moment_μB": 0.0, "atoms_near": "Pd -2.12 0.12 -1.35; Si 1.79 -1.56 -0.89; Pd 1.90 1.73 -0.18; Pd 0.87 -2.03 1.41; Pd 0.91 0.91 2.33; Si -2.30 1.10 0.88; Pd -1.44 -2.29 0.06; Cu -0.35 -1.58 -2.20; Pd -1.33 -0.62 2.33; Pd 1.45 0.23 -2.49; Pd -0.58 2.79 0.80; Pd -0.47 2.25 -1.99; Pd 2.93 -0.49 1.06"}, "host_atoms_displaced_over_1_Å_at_the_start": {"Pd": 2}, "rise_in_the_cell's_pressure_on_insertion_GPa": 1.91, "estimated_change_at_a_relaxed_volume_eV": {"solution_energy": -0.1, "barrier": -0.08}, "at_the_top": {"neighbours": {"Cu": {"count": 1, "shortest_Å": 2.57, "mean_Å": 2.57}, "Pd": {"count": 9, "shortest_Å": 2.49, "mean_Å": 2.73}, "Si": {"count": 2, "shortest_Å": 2.64, "mean_Å": 2.66}}, "charge_e": 1.09, "volume_Å³": 13.6, "moment_μB": 0.0, "atoms_near": "Pd -1.32 1.08 -1.81; Pd -1.26 -2.14 0.15; Pd 1.67 -0.93 1.66; Pd -0.78 0.13 2.43; Cu -0.29 -1.13 -2.29; Si 2.62 -0.09 -0.35; Si -1.42 2.09 0.90; Pd 0.45 2.71 -0.34; Pd 1.52 -2.23 -0.81; Pd -2.85 0.22 0.57; Pd 1.59 0.91 -2.29; Pd 1.29 1.82 2.09; Pd -0.10 -2.54 2.52"}, "moving_most_across_the_top": "Pd, 7.6 Å from the guest", "at_the_end": {"neighbours": {"Cu": {"count": 1, "shortest_Å": 2.69, "mean_Å": 2.69}, "Pd": {"count": 11, "shortest_Å": 2.45, "mean_Å": 2.73}}, "charge_e": 1.23, "volume_Å³": 13.3, "moment_μB": 0.0}, "jump_Å": 2.31, "neighbours_left_behind": 7, "other_atoms_that_moved_over_1_Å": ["Pd 2.4", "Pd 2.3", "Pd 2.0", "Cu 1.9", "Pd 1.5", "Pd 1.3", "Pd 1.1", "Pd 1.0"], "band": [[0.0, 0.0], [0.1, 0.32], [0.6, 0.61], [1.2], [1.4, 0.65], [2.2, 0.4], [2.4, 0.3], [2.3, -0.09], [2.5, 0.15], [2.4, 0.11], [2.3, -0.11]], "other_bands'_tops_eV": ["0.76", "0.88", "1.32 (unfinished)", "1.80 (unfinished)", "1.83 (unfinished)"], "moved_with_spin": false, "rise_in_the_cell's_pressure_from_start_to_top_GPa": 0.68}}, {"cell": 3, "solution_energy_eV": {"r²SCAN": 1.21, "PBEsol": 0.74, "RPBE": 1.06}, "barrier_eV": {"r²SCAN": 0.93, "PBEsol": 1.04, "RPBE": 0.87}, "top_over_the_element_eV": {"r²SCAN": 2.14, "PBEsol": 1.78, "RPBE": 1.93}, "end_over_start_eV": {"r²SCAN": -0.02, "PBEsol": 0.07, "RPBE": -0.17}, "log10_of_the_hop's_rate_per_s": {"100 °C": {"r²SCAN": 0.4, "PBEsol": -1.1, "RPBE": 1.1, "spread": 2.2}, "400 °C": {"r²SCAN": 6.2, "PBEsol": 5.4, "RPBE": 6.6, "spread": 1.2}}, "in_r²SCAN": {"start's_distance_from_the_void_Å": 0.3, "at_the_start": {"neighbours": {"Pd": {"count": 10, "shortest_Å": 2.42, "mean_Å": 2.69}, "Si": {"count": 1, "shortest_Å": 3.13, "mean_Å": 3.13}}, "charge_e": 1.25, "volume_Å³": 13.4, "moment_μB": 0.0, "atoms_near": "Pd 1.15 1.70 1.29; Pd -2.48 -0.27 -0.08; Pd -0.10 -1.85 1.74; Pd -0.80 2.27 -0.82; Pd 0.81 -2.30 -0.81; Pd 1.49 -0.13 -2.16; Pd -1.35 0.47 2.28; Pd 2.66 -0.40 0.43; Pd -1.18 0.18 -2.62; Si -1.68 -2.64 -0.01; Pd 2.14 2.36 -1.22"}, "host_atoms_displaced_over_1_Å_at_the_start": {}, "rise_in_the_cell's_pressure_on_insertion_GPa": 1.75, "estimated_change_at_a_relaxed_volume_eV": {"solution_energy": -0.09, "barrier": -0.03}, "at_the_top": {"neighbours": {"Pd": {"count": 10, "shortest_Å": 2.44, "mean_Å": 2.72}, "Si": {"count": 1, "shortest_Å": 2.56, "mean_Å": 2.56}}, "charge_e": 1.12, "volume_Å³": 13.6, "moment_μB": 0.0, "atoms_near": "Pd -2.13 0.88 0.81; Pd 1.83 -1.62 0.18; Pd 1.92 0.83 -1.38; Si -1.64 -1.76 0.90; Pd 1.08 1.68 1.64; Pd 0.37 -0.96 2.39; Pd -0.71 1.23 -2.20; Pd -2.23 -0.98 -1.32; Pd 0.24 -1.24 -2.67; Pd -0.46 3.02 -0.11; Pd -0.41 -3.15 -0.60; Pd 3.33 0.39 1.30"}, "moving_most_across_the_top": "the guest", "at_the_end": {"neighbours": {"Pd": {"count": 10, "shortest_Å": 2.54, "mean_Å": 2.68}, "Si": {"count": 1, "shortest_Å": 2.58, "mean_Å": 2.58}}, "charge_e": 1.08, "volume_Å³": 13.7, "moment_μB": 0.0}, "jump_Å": 2.33, "neighbours_left_behind": 5, "other_atoms_that_moved_over_1_Å": ["Pd 1.4", "Cu 1.2", "Pd 1.1", "Pd 1.1", "Si 1.1"], "band": [[0.0, 0.0], [0.1, 0.14], [0.7], [1.3, 0.92], [1.7, 0.78], [1.9, 0.84], [2.0, 0.81], [2.3, 0.52], [2.3, 0.41], [2.3, 0.35], [2.3, 0.28]], "other_bands'_tops_eV": ["0.95", "1.35", "1.23 (unfinished)", "1.47 (unfinished)", "1.68 (unfinished)"], "moved_with_spin": false, "rise_in_the_cell's_pressure_from_start_to_top_GPa": 0.33}}, {"cell": 3, "took_the_site_of_a_host_atom": "Si", "solution_energy_eV": {"r²SCAN": 1.27, "PBEsol": 1.03, "RPBE": 1.05}, "barrier_eV": {"r²SCAN": 0.84, "PBEsol": 0.77, "RPBE": 0.79}, "top_over_the_element_eV": {"r²SCAN": 2.11, "PBEsol": 1.79, "RPBE": 1.84}, "end_over_start_eV": {"r²SCAN": 0.72, "PBEsol": 0.63, "RPBE": 0.65}, "log10_of_the_hop's_rate_per_s": {"100 °C": {"r²SCAN": 1.5, "PBEsol": 2.5, "RPBE": 2.2, "spread": 1.0}, "400 °C": {"r²SCAN": 6.8, "PBEsol": 7.4, "RPBE": 7.2, "spread": 0.6}}, "in_r²SCAN": {"start's_distance_from_the_void_Å": 2.0, "at_the_start": {"neighbours": {"Pd": {"count": 11, "shortest_Å": 2.48, "mean_Å": 2.7}}, "charge_e": 1.21, "volume_Å³": 13.5, "moment_μB": 0.0, "atoms_near": "Pd 0.84 2.30 -0.41; Pd 1.11 -0.36 -2.21; Pd 1.35 -1.38 1.64; Pd -0.59 -2.47 0.19; Pd -2.50 -0.43 0.64; Pd -1.18 1.83 1.48; Pd -1.59 -0.98 -1.99; Pd -1.89 1.67 -1.16; Pd 2.81 0.28 0.06; Pd 1.46 1.33 2.24; Pd -0.90 -0.55 2.92"}, "host_atoms_displaced_over_1_Å_at_the_start": {"Cu": 1, "Pd": 1, "Si": 1}, "rise_in_the_cell's_pressure_on_insertion_GPa": 2.4, "estimated_change_at_a_relaxed_volume_eV": {"solution_energy": -0.16, "barrier": 0.04}, "at_the_top": {"neighbours": {"Cu": {"count": 1, "shortest_Å": 2.73, "mean_Å": 2.73}, "Pd": {"count": 11, "shortest_Å": 2.43, "mean_Å": 2.82}}, "charge_e": 1.18, "volume_Å³": 14.2, "moment_μB": 0.0, "atoms_near": "Pd -1.31 1.00 1.79; Pd -0.99 1.69 -1.54; Pd 1.73 -1.75 -0.54; Pd -0.98 -2.39 -0.35; Cu 1.76 0.57 -2.00; Pd 1.40 1.15 2.05; Pd 1.37 2.43 -0.28; Pd -0.10 -1.06 -2.60; Pd -2.80 -0.25 -0.47; Pd 0.61 -2.56 1.80; Si 2.41 -1.02 1.88; Pd -2.00 -1.56 2.02; Pd 3.33 0.39 0.09"}, "moving_most_across_the_top": "Pd, 3.6 Å from the guest", "at_the_end": {"neighbours": {"Cu": {"count": 1, "shortest_Å": 2.74, "mean_Å": 2.74}, "Pd": {"count": 12, "shortest_Å": 2.47, "mean_Å": 2.87}}, "charge_e": 1.19, "volume_Å³": 14.1, "moment_μB": 0.0}, "jump_Å": 2.35, "neighbours_left_behind": 6, "other_atoms_that_moved_over_1_Å": ["Pd 2.3", "Pd 2.2", "Pd 1.9", "Pd 1.0"], "band": [[0.0, 0.0], [0.1, 0.09], [0.5, 0.46], [1.4, 0.55], [1.7], [1.8, 0.69], [1.9, 0.78], [2.1, 0.77], [2.3, 0.89], [2.3, 0.83], [2.4, 0.75]], "other_bands'_tops_eV": ["1.33", "2.06", "1.82 (unfinished)", "1.86 (unfinished)"], "moved_with_spin": false, "rise_in_the_cell's_pressure_from_start_to_top_GPa": -0.3}}], "run_times": ["a search for paths on the learned potential PET-MAD-S 1.6 (101 atoms): 3,479 s on 16 vCPUs (AMD EPYC).", "r²SCAN relaxations and elastic bands in our DFT code, for a guest in a void, 12 runs (101 atoms): 64 to 147 s each on one H200.", "searches for saddles and their ends with the learned potential PET-MAD, and not DFT, 6 runs (101 atoms): 3,941 to 6,677 s each on 16 vCPUs (AMD EPYC, Intel Xeon).", "searches for lower electronic states, and single points in r²SCAN, PBEsol and RPBE, in our DFT code, 6 runs (101 atoms): 90 to 113 s each on one H200.", "r²SCAN relaxation of an element's crystal in our DFT code (1 atoms): 9 s on 8 vCPUs (AMD EPYC).", "PBEsol relaxation of an element's crystal in our DFT code (1 atoms): 7 s on 8 vCPUs (AMD EPYC).", "RPBE relaxation of an element's crystal in our DFT code (1 atoms): 8 s on 8 vCPUs (AMD EPYC).", "searches for lower electronic states, and single points in r²SCAN, PBEsol and RPBE, in our DFT code, 3 runs (100 atoms): 29 to 38 s each on one H100."]}